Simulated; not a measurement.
{"formula": "NaInO2", "space_group": "R-3m", "property": "the gap in a hybrid whose exact exchange follows the crystal's screening at every distance", "method": {"name": "a range-separated dielectric-dependent hybrid, starting from the crystal as relaxed in r²SCAN", "program": "dft", "run_in": "DD-RSH-CAM with spin–orbit coupling", "in_general": "DD-RSH-CAM (Chen et al., 2018, Phys. Rev. Materials 2, 073803) has full exact exchange at short range, and at long range a share 1/ε∞, by r²SCAN. Elements beyond Ni bring spin–orbit coupling, except beside some lanthanides. Zero-point motion is omitted. On 37 semiconductors without O or Cu, at measured cells, its mean error was 0.16 eV, and plain HSE06's 0.22. Many oxides' gaps are 0.5 to 1 eV too wide. The DFT code gives the permittivity, the screening and the levels. Our own scripts fit the range, and find the band edges, taking levels between the k-mesh's points from a like hybrid of shorter range."}, "notes": ["The DFT code calculated the crystal as relaxed in r²SCAN, with no atom moved, and made its orbitals self-consistent in the dielectric-dependent hybrid DD-RSH-CAM. Here its share of exact exchange falls from 100% at short range to 28.0% at long range, and the rest is PBE's. The share is half way down when two electrons are 0.35 Å apart."], "structure": {"cell": {"a": 3.241, "c": 16.317}, "sites": [["Na", "3a", 0, 0, 0], ["In", "3b", 0, 0, 0.5], ["O", "6c", 0, 0, 0.2381]], "relaxed_in": "r²SCAN", "starting_structure": "a calculated one from the Materials Project"}, "values": {"band_gap_by_DD-RSH-CAM_in_eV": 5.1, "excess_of_the_least_direct_gap_over_the_band_gap_by_DD-RSH-CAM_in_eV": 0.09, "electronic_permittivity_by_r²SCAN": 3.58, "inverse_range_of_the_screening_in_Å⁻¹": 1.38}, "notes_on_the_results": {"notes": ["The share at long range is the inverse of the electronic permittivity, which by perturbation theory in r²SCAN is 3.58, the mean of the principal values 3.04, 3.84 and 3.84.", "The inverse range, μ = 1.38 Å⁻¹, is fitted to the screening, as calculated at 220 wavevectors in the random-phase approximation on r²SCAN's bands.", "Band gap in DD-RSH-CAM, with spin–orbit coupling: 5.10 eV, indirect, from the zone-boundary point k = (0, 0, 1.5) to Γ. The least direct gap is 5.18 eV, at Γ. Without the coupling the band gap is the same. Here k is in the reciprocal axes of the conventional cell."]}, "run_times": {"this_calculation": ["r²SCAN DFPT permittivity and Born charges with their ground state (4 atoms, 338 k-points, further k-points of its own for the field's response): 7 s on 4 vCPUs (Intel Xeon 6975P-C).", "RPA@r²SCAN dielectric matrix at one q-point with its ground state (4 atoms, 16 k-points, 444 empty bands, 150 eV screening cutoff): 4 s on 4 vCPUs (AMD EPYC).", "DD-RSH-CAM single point (4 atoms, 196 k-points): 6 s on 16 vCPUs (AMD EPYC).", "DD-RSH-CAM's screened stand-in single point with band energies (4 atoms, 196 k-points, bands at 3 k-points): 11 s on 16 vCPUs (AMD EPYC).", "r²SCAN+SOC single point with band energies (4 atoms, 108 k-points, with a search for the band edges over many further k-points): 4 s on 4 vCPUs (AMD EPYC).", "DD-RSH-CAM+SOC single point (4 atoms, 196 k-points): 20 s on 16 vCPUs (AMD EPYC).", "Together these used 11 vCPU-minutes."]}}